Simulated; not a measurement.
{"formula": "Ni15IrZn4", "space_group": "P4/mmm", "property": "orbital make-up of the electronic states", "method": {"name": "r²SCAN, with Löwdin's projections of the states", "program": "our DFT code", "known_error": "In our tests on 61 crystals, our DFT code and VASP agreed within 0.05 eV on a centre and 1 point on a share nine times in ten, but another choice of orbitals often changes a share by 10 to 60% of itself, and typically moves a centre by 0.1 eV, or by 0.3 for an early metal's d and 0.7 for a metal's p."}, "notes": ["Our DFT code projects the states on free atoms' orbitals, made orthogonal by Löwdin's method, and our own script averages over energy, so counts and shares are approximate.", "A shell's centre is the mean energy of the middle 80% of its filled states, over all its element's atoms, and its marks are the means around their 10% and 90% points. Its count includes its share of the bonds, so a formally empty shell has one too.", "In our tests against measurement (in arXiv:1505.05245 and arXiv:2007.11150), r²SCAN put the d states of Zn and Cd 1.6 to 3.2 eV too high.", "Energies are from the Fermi level, and states are counted down to −12 eV, or −17 for Zn 3d. A shell may have gaps between its marks, so its centre is a mean and needn't be a level. Weight in a distant band can pull a mark far out, and the centre too.", "Densities of states are of both spins, and are converged to about 5%, except beside narrow peaks and in dips. Those at the Fermi level are averaged over about 0.1 eV, so beside a steep edge they take in its tail.", "The rest of the states lies in shells that aren't named, such as most elements' outer s, or in no orbital, as between the atoms. Most metals' empty p shells aren't projected on, so their neighbours' counts and shares take in part of that weight.", "These states are calculated without spin–orbit coupling, which would split Ir 5d.", "The remaining notes are on the crystal's structure and ground state.", "The magnetic orders were compared without spin–orbit coupling, which is strong on Ir, and can change which is lowest.", "r²SCAN can give a metal moments that are too large, or that the real one lacks, and can choose the wrong order."], "values": {"filled_shells": {"Ni 3d": {"electrons_per_atom": 8.9, "centre_eV": -1.99, "lower_mark_eV": -3.9, "upper_mark_eV": -0.6}, "Ir 5d": {"electrons_per_atom": 8.1, "centre_eV": -3.7, "lower_mark_eV": -5.8, "upper_mark_eV": -0.6}, "Zn 3d": {"electrons_per_atom": 10.0, "centre_eV": -7.31, "lower_mark_eV": -7.5, "upper_mark_eV": -6.5}}, "states_at_the_fermi_level_per_eV_per_atom": 0.7, "mean_states_per_eV_per_atom_in_ranges_from_the_fermi_level": {"−1.5 to 0 eV": 1.88, "−0.3 to 0 eV": 0.71, "0 to 0.3 eV": 0.79, "0 to 1.5 eV": 0.52}, "shares_at_the_fermi_level_percent": {"Ni 3d": 78, "Ir 5d": 6, "Zn 3d": 1, "the rest": 15}, "states_at_the_fermi_level_per_eV_per_atom_of_its_element": {"Ni 3d": 0.72, "Ir 5d": 0.88, "Zn 3d": 0.018}}, "structure": {"cell": {"a": 3.558, "c": 17.579}, "sites": [["Ni", "1a", 0, 0, 0], ["Ni", "2e", 0, 0.5, 0.5], ["Ni", "2g", 0, 0, 0.2015], ["Ni", "2g", 0, 0, 0.4006], ["Ni", "4i", 0, 0.5, 0.1019], ["Ni", "4i", 0, 0.5, 0.3014], ["Ir", "1c", 0.5, 0.5, 0], ["Zn", "2h", 0.5, 0.5, 0.2033], ["Zn", "2h", 0.5, 0.5, 0.4008]], "relaxed_in": "r²SCAN", "starting_structure": "a calculated one from the Alexandria database"}, "ground_state": {"method": "r²SCAN", "program": "our DFT code", "energy_above_hull_meV_per_atom": 15, "magnetic_order": "ferromagnetic"}, "notes_on_the_results": {"notes": ["Within 1.5 eV of the Fermi level the density of states, per eV and atom and averaged over about 0.1 eV, is highest (2.55) at −0.90 eV. Within 1.5 eV of the Fermi level it is lowest (0.27) at +1.30 eV."]}, "run_times": {"this_property": ["Our DFT code, r²SCAN single point with density of states (20 atoms, 300 k-points, 1,296-point k-mesh for the density of states, spin-polarised): 4.5 min on 16 vCPUs (Intel Xeon)."]}}